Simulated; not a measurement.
{"formula": "Ag2WO4", "space_group": "Pnnm", "property": "the electronic and static permittivities, Born charges and optical vibrations at Γ", "method": {"name": "the dielectric response, starting from the crystal as relaxed in revPBE+D3", "program": "our DFT code", "run_in": "revPBE+D3", "as_run": ["Our DFT code calculated the response to a field and the vibrations at Γ by perturbation theory in revPBE+D3, for the relaxed crystal."], "by_quantity": ["birefringence: revPBE+D3, of the electrons alone, at long wavelengths; in size", "refractive index: revPBE+D3, of the electrons alone, at long wavelengths"], "in_general": "Perturbation theory gives the electronic permittivity and, except in most magnets, the Born charges. Where it can't take the ground state's functional, another stands in. Harmonic vibrations give the ions' part. Against measurements, r²SCAN's electronic permittivity was typically 5% off (HSE06's 2%), at worst 31% high or 66% low, and the top frequency 3%. Across 120 crystals, r²SCAN's static permittivity was typically 4% off below 20, and 21% above. Our DFT code gives the electrons' response and force constants. A repeat uses VASP. Our own scripts take slopes where runs give only forces or Berry phases, impose symmetry and sum rules, find the modes, and apply Gonze and Lee's formulas.", "caveats": ["In our tests r²SCAN's ε∞ was 7% above measurement in GaAs, but 29% in Cu₂O, whose band edge has d states."]}, "notes": ["Our DFT code calculated the response to a field and the vibrations at Γ by perturbation theory in revPBE+D3, for the relaxed crystal."], "caution": "Some of these results are doubtful; see the notes after them.", "values": {"electronic_permittivity": 5.98, "static_permittivity": 18.1, "refractive_index": 2.446, "birefringence": 0.269, "lowest_optical_vibration_at_Γ_in_cm⁻¹": 12, "highest_vibration_at_Γ_without_the_longitudinal_shift_in_cm⁻¹": 858, "highest_vibration_at_Γ_with_the_longitudinal_shift_in_cm⁻¹": 860}, "structure": {"cell": {"a": 6.273, "b": 10.16, "c": 11.834}, "sites": [["Ag", "2a", 0, 0, 0], ["Ag", "2c", 0, 0.5, 0], ["Ag", "4e", 0, 0, 0.2725], ["Ag", "8h", 0.0161, 0.2449, 0.1417], ["W", "4f", 0, 0.5, 0.3533], ["W", "4g", 0.481, 0.7239, 0], ["O", "4g", 0.3084, 0.3957, 0], ["O", "4g", 0.3381, 0.9179, 0], ["O", "8h", 0.1585, 0.6572, 0.3862], ["O", "8h", 0.1861, 0.4259, 0.2574], ["O", "8h", 0.1896, 0.1762, 0.3834]], "relaxed_in": "revPBE+D3", "starting_structure": "a calculated one from the Materials Project"}, "notes_on_the_results": {"notes": ["Electronic permittivity ε∞, with the ions held: 6.78 along a, 5.71 along b and 5.45 along c, with a mean of 5.98. Well below the gap and above the vibrations, the mean gives a refractive index of 2.446, and the birefringence is 0.269. In revPBE+D3, whose gaps are usually too narrow, the least direct gap is only 1.27 eV, so the index and the figures that follow from it may be too large. In our tests r²SCAN's ε∞ was 7% above measurement in GaAs, but 29% in Cu₂O, whose band edge has d states.", "Born charges in e, as means over directions, with their range over an element's sites: Ag +1.34 to +1.50, W +5.63 to +5.76, O −2.42 to −1.96.", "Static permittivity, with the ions free and the cell held: 12.8 along a, 21.8 along b and 19.7 along c, with a mean of 18.1. Of the 12.1 that the ions add to the mean, 2.16 comes from the vibration at 60 cm⁻¹ (kinetic energy 70% Ag, 20% W and 10% O), 1.60 from that at 57 cm⁻¹ (60% Ag, 30% W and 10% O) and 1.40 from that at 21 cm⁻¹ (46% W, 38% Ag and 16% O). The polar vibrations' mean frequency, weighted by what each adds and taken over inverse squares, is 48 cm⁻¹.", "Optical vibrations at Γ, without the longitudinal shift, run from 12 to 858 cm⁻¹, and number 165. The lowest one's kinetic energy is 57% Ag, 25% O and 18% W, and the highest one's 96% O. With the field that a long polar wave brings, the highest frequency in any direction is 860 cm⁻¹.", "The lowest frequency is too near zero to tell whether the crystal would distort, since for such a vibration a real one under 20 cm⁻¹ can't be told from an imaginary one."], "on_the_method": {"caveats": ["In revPBE+D3, whose gaps are usually too narrow, the least direct gap is only 1.27 eV, so the index and the figures that follow from it may be too large.", "The lowest frequency is too near zero to tell whether the crystal would distort, since for such a vibration a real one under 20 cm⁻¹ can't be told from an imaginary one."]}}, "run_times": {"this_calculation": ["Our DFT code, revPBE+D3 DFPT Γ-point phonons, permittivity and Born charges with their ground state (56 atoms, 45 k-points, 45-point k-mesh for the density and further k-points of its own for the field's response): 26 min on 16 vCPUs (Intel Xeon).", "Our DFT code, revPBE+D3 DFPT Γ-point phonons with their ground state (56 atoms, 144 k-points): 29 min on 16 vCPUs (AMD EPYC).", "Together these used 15 vCPU-hours."]}}